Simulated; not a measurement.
{"formula": "Cs4AuSb", "space_group": "C2/c", "property": "orbital make-up of the electronic states", "method": {"name": "r²SCAN, with Löwdin's projections of the states", "program": "our DFT code", "known_error": "In our tests on 61 crystals, our DFT code and VASP agreed within 0.05 eV on a centre and 1 point on a share nine times in ten, but another choice of orbitals often changes a share by 10 to 60% of itself, and typically moves a centre by 0.1 eV, or by 0.3 for an early metal's d and 0.7 for a metal's p."}, "notes": ["Our DFT code projects the states on free atoms' orbitals, made orthogonal by Löwdin's method, and our own script averages over energy, so counts and shares are approximate.", "A shell's centre is the mean energy of the middle 80% of its filled states, over all its element's atoms, and its marks are the means around their 10% and 90% points. Its count includes its share of the bonds, so a formally empty shell has one too.", "Energies are from the valence-band top, and states are counted down to −12 eV, or −17 for Cs 5p, Sb 5s and Sb 5p. A shell may have gaps between its marks, so its centre is a mean and needn't be a level. Weight in a distant band can pull a mark far out, and the centre too.", "The shares of the highest filled and the lowest empty state are means over any states that are degenerate with them. Those within 0.3 eV can differ, since a flatter band nearby can outweigh that state.", "The empty d shell of Cs isn't projected on, so the other atoms' shares take in part of that weight.", "These states are calculated without spin–orbit coupling, which would split Au 5d, Cs 5p and Sb 5p.", "The remaining notes are on the crystal's structure and ground state.", "In an intermetallic compound, boride, carbide or silicide of a transition metal, the gap in r²SCAN can be too wide as well as too narrow."], "caution": "Some of these results are doubtful; see the notes after them.", "values": {"filled_shells": {"Cs 5p": {"electrons_per_atom": 6.0, "centre_eV": -10.0, "lower_mark_eV": -10.4, "upper_mark_eV": -9.7}, "Au 5d": {"electrons_per_atom": 9.9, "centre_eV": -3.59, "lower_mark_eV": -3.8, "upper_mark_eV": -3.3}, "Sb 5s": {"electrons_per_atom": 1.8, "centre_eV": -7.13, "lower_mark_eV": -7.5, "upper_mark_eV": -7.1}, "Sb 5p": {"electrons_per_atom": 4.7, "centre_eV": -0.29, "lower_mark_eV": -0.6, "upper_mark_eV": -0.1}}, "shares_within_0.3_eV_of_the_valence_band_top_percent": {"Sb 5p": 84, "the rest": 16}, "shares_within_0.3_eV_of_the_conduction_band_bottom_percent": {"Sb 5p": 15, "Sb 5s": 4, "the rest": 82}, "shares_of_the_highest_filled_state_percent": {"Sb 5p": 91, "the rest": 9}, "shares_of_the_lowest_empty_state_percent": {"Sb 5p": 17, "Sb 5s": 6, "the rest": 77}}, "structure": {"cell": {"a": 10.834, "b": 16.862, "c": 7.016, "beta": 110.03}, "sites": [["Cs", "8f", 0.1244, 0.1734, 0.078], ["Cs", "8f", 0.19, 0.4345, 0.3402], ["Au", "4e", 0, -0.0037, 0.25], ["Sb", "4e", 0, 0.6393, 0.25]], "relaxed_in": "r²SCAN", "starting_structure": "a calculated one from the Alexandria database"}, "ground_state": {"method": "r²SCAN", "program": "our DFT code", "energy_above_hull_meV_per_atom": 33, "magnetic_order": "none"}, "notes_on_the_results": {"notes": ["The highest energy at which Cs 5p holds most of the states is −9.57 eV, and the next band begins 2.30 eV above that.", "The rest of the states lies in shells that aren't named, such as most elements' outer s, or in no orbital, as between the atoms. At the conduction-band bottom it is so large that the named shells are a poor description. Most metals' empty p shells aren't projected on, so their neighbours' counts and shares take in part of that weight.", "The remaining notes are on the crystal's structure and ground state.", "The crystal's relaxation moved far from the starting structure."]}, "run_times": {"this_property": ["Our DFT code, r²SCAN single point with density of states (12 atoms, 80 k-points, 441-point k-mesh for the density of states): 49 s on 16 vCPUs (AMD EPYC)."]}}